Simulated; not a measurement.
{"formula": "CrTi2S6", "space_group": "C2/m", "property": "band gap", "method": {"name": "HSE06, without phonons or spin–orbit coupling", "program": "dft", "known_error": "In our tests HSE06 left no gap in two magnets that are measured to have one of about 1 eV or more."}, "notes": ["The calculation keeps the crystal's symmetry, so it could miss a gap that needs orbitals or charges to order, or atoms to pair.", "The remaining notes are on the crystal's structure and ground state.", "Without a U, r²SCAN+rVV10 can turn an insulating sulfide or selenide with moments into a metal, as r²SCAN did GaV₄S₈ in our tests, though most such metals had no gap in HSE06 either.", "r²SCAN+rVV10 can give a metal moments that are too large, or that the real one lacks, and can choose the wrong order."], "caution": "The crystal's structure or ground state is in some doubt; see the notes after the results.", "values": {"band_gap_eV": 0.0}, "structure": {"cell": {"a": 15.277, "b": 3.379, "c": 7.028, "beta": 108}, "sites": [["Cr", "2a", 0, 0, 0], ["Ti", "4i", 0.338, 0, 0.6728], ["S", "4i", 0.1628, 0, 0.0844], ["S", "4i", 0.169, 0, 0.5775], ["S", "4i", 0.5, 0, 0.7615]], "relaxed_in": "r²SCAN+rVV10", "starting_structure": "a calculated one from the Alexandria database"}, "ground_state": {"method": "r²SCAN+rVV10", "program": "dft", "energy_above_hull_meV_per_atom": 63, "band_gap_eV": 0.0, "magnetic_order": "ferromagnetic", "kind_of_order_is_decided_in_this_method": false}, "notes_on_the_results": {"notes": ["Neither spin has a gap at the Fermi level in HSE06.", "The remaining notes are on the crystal's structure and ground state.", "The magnetic order is undecided, since the lowest states are too close to rank with confidence."]}, "run_times": {"this_property": ["HSE06 single point with band energies, 2 runs (9 atoms, 96 k-points, bands at 7 k-points, spin-polarised): 60 to 69 min each on 16 vCPUs (AMD EPYC).", "PBEsol+U single point, 6 runs (9 atoms, 15 k-points, spin-polarised): 6 to 9 s each on 4 vCPUs (AMD EPYC), summing to 48 s.", "PBEsol+U search for the lowest filling of the orbitals (9 atoms, 15 k-points, spin-polarised, light settings): 5 s on 4 vCPUs (AMD EPYC).", "Together these used 34 vCPU-hours."]}}